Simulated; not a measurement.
{"formula": "K2HgO2", "space_group": "I4/mmm", "property": "band gap under pressure", "method": {"name": "r²SCAN, from cells of slightly less and more volume with the shape and atoms relaxed, at 0 K", "program": "dft", "known_error": "In our tests of r²SCAN on nine mostly stiff crystals without moments, the gap's dE/d ln V was on average 1.0 eV from the measured one and its dE/dP 7 meV per GPa, though a soft crystal's error per GPa can be many times that."}, "notes": ["The slopes leave out spin–orbit coupling, which can change them.", "The remaining notes are on the crystal's structure and ground state.", "The gap in r²SCAN is typically 20 to 30% too narrow, by our tests."], "structure": {"cell": {"a": 3.899, "c": 13.957}, "sites": [["K", "4e", 0, 0, 0.3301], ["Hg", "2a", 0, 0, 0], ["O", "4e", 0, 0, 0.141]], "relaxed_in": "r²SCAN", "starting_structure": "a measured one from the Crystallography Open Database"}, "values": {"gap_slope_with_pressure_meV_per_GPa": -59.4, "gap_slope_with_log_volume_eV": 1.88, "least_direct_gap_slope_with_log_volume_eV": -1.38, "hydrostatic_bulk_modulus_GPa": 31.6}, "ground_state": {"method": "r²SCAN", "program": "dft", "energy_above_hull_meV_per_atom": 0, "band_gap_eV": 2.49, "band_gap_with_spin_orbit_eV": 2.4, "magnetic_order": "none"}, "notes_on_the_results": {"notes": ["With 2% less and more volume (steps of 0.02 in ln V), and the shape and atoms relaxed, the pressure changes by +0.67 and −0.60 GPa, which is a bulk modulus of 31.6 GPa. Each 1% of volume changes a by 0.45% and c by 0.11%.", "The r²SCAN gap changes by −39 meV when squeezed and by +36 meV when stretched, so dE/d ln V is 1.88 eV and dE/dP is −59.4 meV per GPa.", "The least direct gap changes by +27 meV when squeezed and by −28 meV when stretched, so its dE/d ln V is −1.38 eV and its dE/dP is 43.6 meV per GPa."]}, "run_times": {"this_property": ["r²SCAN relaxation in a fixed cell, 5 runs (5 atoms, 400 k-points): from 8 s (1 step) to 17 s (3 steps) on 4 vCPUs (AMD EPYC), summing to 59 s.", "r²SCAN single point with band energies, 3 runs (5 atoms, 100 k-points, bands at 51 k-points): 6 to 7 s each on 4 vCPUs (AMD EPYC), summing to 20 s.", "Together these used 5.3 vCPU-minutes."]}}